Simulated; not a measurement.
{"material": "amorphous Ge₃₉Sb₂₅S₂₁Se₁₅", "family": "selector and phase-change alloys", "design": {"base": "Ge", "second": "Se", "second_percent": 15, "third": "S", "third_percent": 21, "fourth": "Sb", "fourth_percent": 25}, "nominal_atomic_percent": {"Ge": 39.0, "S": 21.0, "Sb": 25.0, "Se": 15.0}, "method": "One cell of this glass, which learned potentials quenched from the melt and DFT then relaxed. One cell's values scatter about the glass's. The melts were cooled under a load, which was chosen to bring six trial glasses near their measured densities. So fast a quench leaves more disorder than a real glass has, and the composition may really crystallise or unmix. The cells were relaxed in r²SCAN+rVV10 at one k-point, without spin, first by VASP and then more tightly by our DFT code, which moved this cell's atoms by up to 0.05 Å. The density, the neighbours, the spectrum and HSE06's levels are our DFT code's, of the cells as it left them. The moduli, the formation energy and any dielectric constant are VASP's, of the cells as VASP had left them. A cell counts as relaxed if no force is over 0.15 eV/Å. A learned potential proposes how the ions follow a strain or a field, and directions in which it slides are pinned. That can leave one cell's modulus a fifth too high. The moduli are Voigt's averages, an upper bound. Neighbours are counted within 0.4 Å of the sum of their covalent radii but not across four-membered rings, and their means are over the atoms. The mean bond length averages each kind of bond's median. The formation energy is from the elements' crystals and molecules, whose runs had their own cutoff and k-meshes, with no correction. The electrons' responses are plain r²SCAN's. The spectrum is our DFT code's, of independent electrons on a 2×2×2 mesh, with the empty bands raised by HSE06's shift. Tauc's line is fitted where α is 100,000 to 400,000 per cm. The index is at 1550 nm, from that spectrum alone. The index leaves out the defects' absorption, below the Tauc gap or under 0.25 eV in r²SCAN. A nearly gapless cell's index can be a fifth from the others'. In plain r²SCAN this cell's gap is 0.31 eV at Γ, but 0.12 eV on the spectrum's mesh, so a gap at Γ overstates its band gap.", "check_against_measurements": {"summary": "Against measurements on chalcogenide films and glasses, this method's mean error, and its root-mean-square error in a change, were: density 3% low and 4% (32 cases, and 1 with no value); Young's modulus 14% low and 20% (32 cases); index 7% high and 11% (18 cases); dielectric constant κ 4% high and 24% (8 cases, and 2 with no value); Tauc gap 22% low and 29% (27 cases). Over amorphous materials of all sorts, they were 1% high and 2% for 50 bond lengths, and 1% high and 13% for 53 coordination numbers. Between like materials the Tauc gap did no better than predicting no change. There were too few cases to judge dielectric constant κ. No formation energy or thermal conductivity was compared. The check didn't have our DFT code's relaxation, spectra and levels, so the errors with those are untested.", "properties": {"density": {"bar": "met", "least_change_taken_as_resolved": "10%"}, "Young's modulus": {"bar": "missed, with an error in a change of 20%, against a bar of 13% and 44% for predicting no change", "least_change_taken_as_resolved": "22%"}, "refractive index": {"bar": "missed, with an error in a change of 11%, against a bar of 3.5% and 22% for predicting no change", "least_change_taken_as_resolved": "13%"}, "mean bond length": {"bar": "missed, with an error in a change of 2.7% among films, against a bar of 2% and 22% for predicting no change", "least_change_taken_as_resolved": "4%"}, "mean coordination number": {"bar": "missed, with an error in a change of 13% (15% among films), against a bar of 10% and 69% for predicting no change", "least_change_taken_as_resolved": "17%"}}, "failed": {"Tauc gap, between like materials": "an error in a change of 29%, against a bar of 9% and 24% for predicting no change"}}, "atoms_in_the_cell": {"Ge": 38, "S": 21, "Sb": 24, "Se": 15}, "density_g_per_cm3": 4.812, "youngs_modulus_gpa": null, "mean_coordination": 3.102, "mean_bond_length_angstrom": 2.536, "formation_energy_ev_per_atom": -0.039, "refractive_index": 3.752, "tauc_gap_ev": 0.771, "bulk_modulus_gpa": null, "shear_modulus_gpa": null, "hse06_gap_between_levels_at_gamma_ev": 0.44, "failures": ["It gave no response to a field. As VASP had left it, its gap in r²SCAN is under 0.25 eV, which is too narrow for a finite field."], "structure_from_the_learned_potential": {"cubic_cell_side_angstrom": 13.719, "positions_angstrom": {"Ge": [[10.104, 7.748, 9.829], [10.743, 13.144, 9.121], [3.892, 2.934, 12.624], [4.535, 10.26, 12.425], [3.68, 0.431, 12.768], [2.642, 8.725, 12.289], [13.649, 3.728, 7.593], [8.021, 0.274, 2.668], [0.199, 4.88, 4.624], [11.175, 0.271, 1.07], [10.471, 4.491, 5.532], [11.152, 8.294, 3.729], [7.273, 1.471, 4.724], [3.869, 8.589, 4.513], [12.949, 2.521, 9.695], [9.687, 11.146, 2.21], [3.598, 8.346, 8.342], [4.654, 3.432, 10.307], [5.182, 10.538, 8.92], [7.404, 0.76, 12.918], [8.825, 4.131, 11.172], [5.124, 1.014, 5.996], [5.536, 3.534, 0.72], [7.987, 8.213, 8.596], [0.701, 9.987, 6.841], [4.197, 10.916, 5.411], [8.789, 1.192, 6.638], [1.929, 13.296, 6.19], [8.106, 6.082, 3.039], [1.861, 9.025, 10.007], [7.348, 4.011, 4.454], [3.65, 6.498, 12.547], [12.133, 1.778, 4.225], [5.198, 3.604, 3.273], [7.036, 2.813, 10.047], [0.484, 9.316, 13.369], [6.879, 9.355, 11.854], [9.555, 13.183, 13.008]], "S": [[3.777, 5.366, 2.903], [9.762, 8.944, 2.107], [9.809, 6.744, 4.635], [7.452, 2.652, 7.844], [8.601, 11.413, 0.287], [2.821, 11.256, 7.206], [1.063, 1.423, 10.366], [11.889, 4.049, 3.606], [10.094, 1.477, 2.625], [10.944, 1.5, 9.956], [7.627, 2.809, 0.08], [7.288, 10.518, 9.888], [12.518, 12.449, 7.975], [1.903, 4.473, 8.428], [8.987, 12.922, 7.732], [0.532, 2.664, 5.72], [11.812, 8.937, 9.022], [0.465, 11.76, 5.056], [3.948, 2.679, 4.931], [8.623, 12.032, 3.909], [2.688, 2.046, 1.764]], "Sb": [[0.95, 0.543, 2.586], [13.659, 11.777, 12.572], [12.685, 7.283, 12.675], [2.132, 12.515, 0.576], [11.761, 12.258, 5.584], [13.504, 7.38, 9.904], [1.729, 4.29, 2.006], [3.195, 8.398, 1.964], [4.449, 10.908, 1.3], [4.203, 6.095, 9.932], [6.233, 7.419, 4.837], [10.34, 5.101, 9.276], [9.952, 8.517, 12.331], [6.053, 5.09, 6.573], [2.839, 2.193, 8.688], [0.638, 9.565, 2.295], [3.993, 12.332, 10.761], [7.92, 9.36, 6.118], [1.82, 4.595, 12.815], [10.554, 3.089, 12.902], [5.797, 6.263, 0.613], [1.311, 11.64, 10.025], [8.38, 6.136, 12.86], [2.075, 7.632, 6.174]], "Se": [[10.139, 5.114, 0.782], [7.009, 0.516, 10.598], [13.067, 7.299, 2.779], [8.336, 5.95, 7.561], [12.431, 4.239, 11.293], [10.424, 11.831, 11.117], [3.793, 13.05, 4.357], [11.567, 9.57, 5.701], [12.51, 5.652, 6.727], [11.089, 1.912, 6.522], [11.93, 11.949, 2.124], [13.172, 1.468, 0.623], [6.583, 7.191, 10.476], [6.219, 11.328, 6.692], [5.568, 13.683, 0.477]]}}, "structure_relaxed_by_dft": {"cubic_cell_side_angstrom": 13.755, "positions_angstrom": {"Ge": [[10.168, 7.611, 9.711], [11.107, 12.991, 8.969], [3.789, 2.974, 12.797], [4.511, 10.365, 12.397], [3.626, 0.469, 12.86], [2.567, 8.875, 12.209], [13.678, 3.592, 7.671], [8.017, 0.182, 2.848], [0.159, 4.764, 4.752], [11.049, 0.414, 1.161], [10.454, 4.471, 5.569], [11.216, 8.289, 3.695], [7.293, 1.4, 4.908], [3.852, 8.628, 4.461], [13.037, 2.427, 9.785], [9.713, 11.143, 2.1], [3.76, 8.362, 8.249], [4.597, 3.576, 10.507], [5.181, 10.636, 8.82], [7.519, 0.815, 13.422], [8.685, 4.342, 11.298], [5.041, 0.972, 6.027], [5.504, 3.53, 0.799], [7.937, 8.186, 8.668], [0.812, 10.234, 6.729], [4.322, 10.974, 5.325], [8.755, 1.149, 6.895], [2.129, 13.452, 5.895], [8.063, 6.113, 3.237], [1.92, 9.08, 9.839], [7.368, 3.928, 4.543], [3.625, 6.672, 12.759], [12.031, 1.656, 4.453], [5.193, 3.555, 3.342], [6.941, 2.87, 10.314], [0.346, 9.504, 13.208], [6.836, 9.288, 11.877], [9.692, 13.347, 12.894]], "S": [[3.866, 5.456, 2.893], [9.858, 8.933, 2.029], [9.868, 6.853, 4.745], [7.257, 2.532, 8.084], [8.686, 11.486, 0.191], [2.924, 11.475, 7.074], [1.153, 1.472, 10.568], [11.93, 3.947, 3.703], [10.017, 1.471, 2.898], [11.197, 1.218, 10.112], [7.625, 2.98, 0.339], [7.285, 10.371, 9.841], [12.783, 12.788, 7.545], [1.906, 4.413, 8.413], [9.095, 12.921, 7.938], [0.458, 2.525, 5.797], [11.898, 8.558, 8.652], [0.644, 11.832, 4.797], [3.937, 2.8, 5.1], [8.695, 11.93, 3.903], [2.717, 2.159, 1.891]], "Sb": [[0.932, 0.609, 2.53], [13.373, 11.896, 12.178], [12.75, 7.351, 12.587], [1.981, 12.574, 0.495], [11.957, 12.376, 5.135], [13.676, 7.318, 9.804], [1.699, 4.375, 2.08], [3.074, 8.524, 1.872], [4.363, 11.074, 1.238], [3.969, 6.176, 10.106], [6.161, 7.257, 4.96], [10.16, 4.96, 9.222], [10.091, 8.517, 12.217], [5.994, 4.795, 6.716], [2.894, 2.196, 8.868], [0.487, 9.589, 2.158], [4.03, 12.495, 10.785], [7.952, 9.166, 6.138], [1.797, 4.73, 12.972], [10.554, 3.126, 12.779], [5.661, 6.237, 1.005], [1.36, 11.68, 9.882], [8.486, 6.268, 13.148], [2.043, 7.829, 6.16]], "Se": [[10.417, 5.083, 0.709], [6.979, 0.632, 11.027], [13.095, 7.26, 2.685], [8.277, 5.908, 7.489], [12.418, 4.268, 11.227], [11.06, 11.35, 10.659], [4.041, 13.091, 4.157], [11.711, 9.706, 5.524], [12.491, 5.508, 6.886], [10.963, 2.04, 6.728], [11.946, 12.043, 2.073], [13.091, 1.604, 0.702], [6.501, 7.09, 10.51], [6.384, 11.278, 6.63], [5.443, 0.159, 0.691]]}}, "structure_as_vasp_had_left_it": {"cubic_cell_side_angstrom": 13.761, "positions_angstrom": {"Ge": [[10.168, 7.616, 9.716], [11.116, 13.003, 8.972], [3.789, 2.983, 12.806], [4.512, 10.374, 12.397], [3.622, 0.476, 12.869], [2.563, 8.884, 12.208], [13.681, 3.601, 7.674], [8.021, 0.166, 2.837], [0.147, 4.786, 4.738], [11.055, 0.418, 1.159], [10.444, 4.484, 5.565], [11.235, 8.289, 3.706], [7.301, 1.387, 4.902], [3.853, 8.627, 4.456], [13.042, 2.436, 9.791], [9.73, 11.141, 2.102], [3.751, 8.369, 8.245], [4.588, 3.58, 10.506], [5.19, 10.644, 8.826], [7.525, 0.806, 13.421], [8.688, 4.339, 11.299], [5.056, 0.952, 6.042], [5.512, 3.528, 0.806], [7.938, 8.184, 8.664], [0.797, 10.242, 6.731], [4.323, 10.976, 5.326], [8.766, 1.142, 6.889], [2.134, 13.462, 5.907], [8.046, 6.114, 3.236], [1.912, 9.094, 9.835], [7.376, 3.92, 4.547], [3.629, 6.681, 12.771], [12.054, 1.668, 4.464], [5.19, 3.546, 3.356], [6.936, 2.874, 10.315], [0.34, 9.514, 13.213], [6.843, 9.297, 11.879], [9.703, 13.344, 12.894]], "S": [[3.87, 5.452, 2.906], [9.892, 8.928, 2.02], [9.867, 6.868, 4.757], [7.254, 2.519, 8.082], [8.69, 11.484, 0.194], [2.926, 11.476, 7.08], [1.154, 1.483, 10.577], [11.925, 3.952, 3.696], [10.018, 1.464, 2.9], [11.2, 1.221, 10.123], [7.638, 2.971, 0.34], [7.3, 10.383, 9.844], [12.794, 12.806, 7.543], [1.912, 4.414, 8.405], [9.102, 12.923, 7.942], [0.452, 2.531, 5.794], [11.9, 8.563, 8.65], [0.646, 11.845, 4.799], [3.955, 2.802, 5.146], [8.709, 11.925, 3.908], [2.735, 2.151, 1.918]], "Sb": [[0.931, 0.607, 2.537], [13.374, 11.913, 12.183], [12.745, 7.357, 12.597], [1.977, 12.576, 0.495], [11.963, 12.394, 5.127], [13.676, 7.319, 9.807], [1.707, 4.367, 2.102], [3.085, 8.518, 1.858], [4.375, 11.083, 1.239], [3.954, 6.185, 10.105], [6.152, 7.245, 4.977], [10.175, 4.959, 9.226], [10.081, 8.538, 12.222], [5.997, 4.765, 6.736], [2.891, 2.187, 8.864], [0.496, 9.597, 2.162], [4.034, 12.515, 10.786], [7.96, 9.166, 6.131], [1.788, 4.736, 12.991], [10.555, 3.13, 12.797], [5.696, 6.238, 1.013], [1.358, 11.701, 9.879], [8.474, 6.275, 13.143], [2.03, 7.828, 6.153]], "Se": [[10.406, 5.099, 0.711], [6.976, 0.631, 11.026], [13.12, 7.257, 2.703], [8.283, 5.897, 7.495], [12.423, 4.277, 11.239], [11.072, 11.352, 10.658], [4.042, 13.096, 4.158], [11.718, 9.721, 5.53], [12.491, 5.518, 6.889], [10.968, 2.05, 6.737], [11.963, 12.051, 2.073], [13.101, 1.613, 0.702], [6.497, 7.099, 10.507], [6.391, 11.281, 6.627], [5.445, 0.162, 0.691]]}}, "notes_on_the_results": {"why_null": "Values of youngs_modulus_gpa, bulk_modulus_gpa and shear_modulus_gpa that aren't known to be sound are left out."}, "run_times": ["melt and quench on a learned NEP in LAMMPS, and an anneal on PET-MAD-S 1.6, 6 runs (98 to 102 atoms): 1,167 to 1,665 s each on 4 vCPUs (AMD EPYC).", "r²SCAN+rVV10 relaxation in our DFT code, 6 runs (98 to 102 atoms): 81 to 177 s each on 8 vCPUs (AMD EPYC, Intel Xeon).", "r²SCAN optical spectrum and HSE06 levels in our DFT code, 6 runs (98 to 102 atoms): 92 to 282 s each on 16 vCPUs (AMD EPYC, Intel Xeon)."]}